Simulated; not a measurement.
{"property": "formation energy and charge levels of a defect in a 2D semiconductor or insulator", "host": "monolayer MoSe₂ (2H)", "formula": "MoSe2", "defect": "B on a site of Se", "symbol": "B_Se", "series": ["Atoms on a site of Se, in monolayer MoSe₂, with what is put in changing", "Monolayers with B on the site of an anion, with the host changing"], "method": "Plane-wave PAW DFT in our DFT code, on a free-standing monolayer that repeats only in its plane, with no symmetry and no vibrations. r²SCAN+rVV10 made 69 rough relaxations in a cell of 48 sites at one k-point, from different sites, remade bonds, random moves and net spins, and from the lowest neutral shapes among 120 relaxations in the learned potential PET-MAD and in another. r²SCAN+rVV10 relaxed the lowest few at each charge in the main cell of 108 sites at Γ, and HSE06, which has no dispersion here, relaxed the lowest few of those, and each charge's shape at the next. r²SCAN+rVV10 also tried HSE06's lowest. rev-vdW-DF2 relaxed only r²SCAN+rVV10's lowest, or failing that HSE06's. Each of these three functionals has its own lattice, which is held. Forces were brought under 0.025 eV/Å. The charges from −2 to +2 were tried. The screened hybrid is a single point on HSE06's structure. It is r²SCAN with a share of exact exchange that follows the sheet's calculated screening, from 6% at short range to 100% at long range. Spin–orbit coupling is only in the values that name it, which are single points with any moment along the normal. Each listed charge's lowest state in the main cell was tested by our DFT code's search for lower electronic states. A charged cell is corrected to a lone defect by our own form of the dielectric-slab correction (after Komsa and others, Phys. Rev. X 4, 031044), with r²SCAN+rVV10's static polarisabilities and the far atoms' potentials.", "lab_check_and_known_error": "This kind missed its lab check for levels, sites and ionisation energies, and passed it for the type of doping. The levels were measured by tunnelling in Mo and W dichalcogenides on substrates, while these sheets are free, and are themselves uncertain by 0.1 to 0.35 eV. With spin–orbit shifts added, HSE06's one-electron levels missed 21 measured depths by 0.30 eV on average (14% of the gap, against a mark of 10%), mostly by being shallower, and ordered 87% of clearly different pairs rightly. Its charge transition levels missed 12 by 0.29 eV (15%), the screened hybrid's by 0.27 (14%), and both ordered only 55% rightly. HSE06 had the measured type of doping in 24 of 26 cases, and the site, shape or spin in 10 of 14, some of them measured on thicker crystals, and two hosts' ionisation energies missed by 3% on average. Before doubtful measurements were set aside those were 25 of 29, 10 of 15 and, for three hosts, 6%. No formation energy was checked against a measurement. In r²SCAN+rVV10, and mostly in Mo and W dichalcogenides, a cell about twice as large moved formation energies and levels by 0.02 eV on average (under 1% of the mean energy or gap), though a shallow carrier's can move by 0.2. In that functional VASP repeated 49 formation energies to 0.02 eV on average (0.7% of their mean size), and 99 levels to under 0.01 eV (0.3% of the gap). In 59 cases from across this kind, a search with three times the starts found an HSE06 state that was over 0.1 eV lower (4% of a typical gap) at 10 of 195 charges, by up to 0.85 eV, though at none in a Mo or W dichalcogenide.", "definitions": "A defect counts as named while its guests stay near their sites and no other atom leaves its own by most of a bond. Other defects of the same atoms, such as swaps, weren't searched in full. Charge transition levels are thermodynamic, between the lowest shapes and spins found at each charge, and include the weakly screened energy of charging a sheet in vacuum. Of the band gaps, only the screened hybrid's and G₀W₀'s have that energy too, so a level just beyond another method's edge (a negative depth) can be inside a free sheet's gap. The screened hybrid's depths can be a few tenths of an eV too large, as its gap is mostly wider than G₀W₀'s and lacks spin–orbit coupling. A substrate or a dielectric would narrow the gap, and make donors and acceptors shallower. A carrier spreads over the cell if its mean weight on the outer half of the atoms is over 60% of that on all. A charge that is only such a carrier isn't counted, and a method that doesn't hold a charge has no value for its levels. A defect that is positive at mid-gap acts as a donor, and one that is negative as an acceptor, while a neutral one may still be a deep trap. There two charges are given where a level lies within 0.1 eV, and a neutral defect's spread carrier counts as given up. The screening length is 2π times the in-plane polarisability. One-electron levels are Kohn–Sham eigenvalues above that method's valence band, aligned by the far atoms with no charge correction. They're among the ten bands on either side of the last filled one, less those that spread over the cell. Without spin or spin–orbit coupling each holds two electrons. HSE06's solid reservoirs have r²SCAN+rVV10's cells, which are scaled to its own minimum unless they hold layers, chains or molecules. In a limit that is rich in one of the host's elements, the monolayer sets the other's, and no further compound is considered. A method in which the monolayer is unstable against its elements has no such limits. Heights count from the bent sheet, and nearest atoms are in Å from the defect's middle, with z along the normal. Moments are Hirshfeld's. A small v is a vacancy.", "notes": ["At the charge +2, r²SCAN+rVV10 didn't hold a further hole at the defect.", "In r²SCAN+rVV10 the level to the charge -2 lies well inside the conduction band, and isn't listed."], "host_values": {"lattice_constants_Å": {"HSE06": [3.281], "r²SCAN+rVV10": [3.304], "rev-vdW-DF2": [3.304]}, "bonds_in_HSE06_Å": {"Mo–Se": [2.51]}, "band_gap_eV": {"HSE06": 1.98, "screened hybrid": 2.44, "r²SCAN+rVV10": 1.57, "rev-vdW-DF2": 1.49, "r²SCAN+rVV10 with spin–orbit coupling": 1.46, "G₀W₀ from r²SCAN, on HSE06's structure": 2.18}, "valence_band_from_the_vacuum_eV": {"HSE06": -5.72, "screened hybrid": -5.99, "r²SCAN+rVV10": -5.58, "rev-vdW-DF2": -5.53, "r²SCAN+rVV10 with spin–orbit coupling": -5.48}, "static_screening_length_in_r²SCAN+rVV10_Å": 49.5, "carriers_trapped_by_the_perfect_sheet": {"about": "In the same cells and methods, the sheet with no defect was searched for a pair of holes or of electrons that traps itself, from joined atoms and broken bonds, and in HSE06 for a single carrier, from a few distortions. A positive depth means that they are lower trapped than in the band, and a negative one that the state is metastable. No barrier to trapping was calculated, and none of this was checked against a measurement.", "states": [{"carriers": "an electron", "structure_in_HSE06": "No bond is made or broken. The largest moment is 0.53 μB, on Mo.", "transition": "(0/-1)", "below_the_conduction_band_eV": {"HSE06": -0.29, "screened hybrid": -0.07}}]}, "formation_energy_eV_per_formula_unit": {"HSE06": -2.31, "r²SCAN+rVV10": -2.05, "rev-vdW-DF2": -1.85}}, "formation_energy_when_neutral_eV": {"from α-B and solid Se (P3_121)": {"HSE06": 3.48, "r²SCAN+rVV10": 3.44, "rev-vdW-DF2": 3.32}, "on the two limits": "They are lower bounds, since a guest's own compounds with the host's elements may form first, which can raise them by several eV.", "Mo-rich, with B from α-B": {"HSE06": 2.33, "r²SCAN+rVV10": 2.42, "rev-vdW-DF2": 2.39}, "Se-rich, with B from α-B": {"HSE06": 3.48, "r²SCAN+rVV10": 3.44, "rev-vdW-DF2": 3.32}}, "charge_with_the_Fermi_level_at_mid_gap": {"HSE06": "-1", "screened hybrid": "-1", "r²SCAN+rVV10": "-1", "rev-vdW-DF2": "-1"}, "charges_stable_within_the_gap": {"HSE06": [0, -1], "screened hybrid": [1, 0, -1]}, "charge_transition_levels": [{"transition": "(+1/0)", "from_the_vacuum_eV": {"HSE06": -5.82, "screened hybrid": -5.81, "r²SCAN+rVV10": -5.78, "rev-vdW-DF2": -5.72, "r²SCAN+rVV10 with spin–orbit coupling": -5.76}, "above_the_valence_band_eV": {"HSE06": -0.1, "screened hybrid": 0.18, "r²SCAN+rVV10": -0.2, "rev-vdW-DF2": -0.19, "r²SCAN+rVV10 with spin–orbit coupling": -0.28}, "below_the_conduction_band_eV": {"HSE06": 2.08, "screened hybrid": 2.26, "r²SCAN+rVV10": 1.77, "rev-vdW-DF2": 1.68, "r²SCAN+rVV10 with spin–orbit coupling": 1.74}}, {"transition": "(0/-1)", "from_the_vacuum_eV": {"HSE06": -4.97, "screened hybrid": -4.95, "r²SCAN+rVV10": -4.94, "rev-vdW-DF2": -4.96, "r²SCAN+rVV10 with spin–orbit coupling": -4.93}, "above_the_valence_band_eV": {"HSE06": 0.76, "screened hybrid": 1.04, "r²SCAN+rVV10": 0.64, "rev-vdW-DF2": 0.57, "r²SCAN+rVV10 with spin–orbit coupling": 0.55}, "below_the_conduction_band_eV": {"HSE06": 1.22, "screened hybrid": 1.4, "r²SCAN+rVV10": 0.93, "rev-vdW-DF2": 0.92, "r²SCAN+rVV10 with spin–orbit coupling": 0.92}}], "agreement_of_the_methods": "HSE06, r²SCAN+rVV10 and rev-vdW-DF2 agree on the sign of the formation energy from the elements, and span 0.16 eV, or 5% of the largest. HSE06, screened hybrid, r²SCAN+rVV10 and rev-vdW-DF2 agree on its charge at mid-gap. From the vacuum, the 4 functionals' (+1/0) levels span 0.10 eV, or 5% of HSE06's gap. From the vacuum, the 4 functionals' (0/-1) levels span 0.03 eV, or 2% of HSE06's gap.", "states": [{"charge": 1, "method": "HSE06", "net_spin_μB": 0, "structure": "One B lies 0.98 Å inwards and 0.17 Å sideways from a site of Se, with 3 Mo at 2.02, 2.15 and 2.17 Å and 1 Se at 2.32 Å.", "Bader_charges_e": ["B -0.35"], "one_electron_levels_in_the_gap_eV": {"HSE06": ["0.56: up, empty, 63% on Mo, 29% on Se, 8% on B", "1.82 (×2): up, empty, 78% on Mo, 20% on Se", "0.56: down, empty, 63% on Mo, 29% on Se, 8% on B", "1.82 (×2): down, empty, 78% on Mo, 20% on Se"], "r²SCAN+rVV10 with spin–orbit coupling": ["0.16 (×2): empty", "1.34 (×2): empty"]}, "charge_correction_eV": 0.72, "nearest_atoms": ["B 0.00 0.00 0.61", "Mo -0.02 -1.87 -0.16", "Mo 1.61 1.25 -0.08", "Mo -1.64 1.24 -0.08", "Se -0.02 0.18 -1.70", "Se -3.21 0.18 1.58", "Se 3.18 0.18 1.59", "Se 1.59 -2.66 1.59", "Se -1.62 -2.67 1.59", "Se -1.62 3.01 1.64", "Se 1.59 3.02 1.64", "Mo 3.24 -1.74 -0.05", "Mo -3.27 -1.74 -0.05"], "next_states_found": [{"higher_by_eV": {"HSE06": 0.09}, "net_spin_μB": 2, "structure": "One B lies 1.00 Å inwards from a site of Se, with 3 Mo at 2.11 Å and 1 Se at 2.29 Å."}]}, {"charge": 0, "method": "HSE06", "net_spin_μB": 1, "structure": "One B lies 0.91 Å inwards and 0.11 Å sideways from a site of Se, with 3 Mo at 2.07, 2.09 and 2.19 Å and 1 Se at 2.40 Å.", "largest_moments_μB": ["Mo 0.49", "Mo 0.14", "Mo 0.12", "Mo 0.06", "B 0.05"], "Bader_charges_e": ["B -0.34"], "one_electron_levels_in_the_gap_eV": {"HSE06": ["0.77: down, empty, 64% on Mo, 25% on Se, 10% on B"], "r²SCAN+rVV10 with spin–orbit coupling": ["0.34: empty"]}, "nearest_atoms": ["B 0.00 0.00 0.67", "Mo 0.13 -1.91 -0.14", "Mo -1.59 1.09 -0.13", "Mo 1.76 1.04 -0.12", "Se 0.09 0.07 -1.73", "Se 3.30 0.05 1.58", "Se -3.13 0.08 1.58", "Se -1.51 -2.73 1.59", "Se 1.68 2.86 1.59", "Se 1.71 -2.75 1.60", "Se -1.53 2.89 1.60", "Mo -3.18 -1.82 -0.05"]}, {"charge": -1, "method": "HSE06", "net_spin_μB": 0, "structure": "One B lies 0.86 Å inwards from a site of Se, with 3 Mo at 2.11 Å.", "Bader_charges_e": ["B -0.32"], "one_electron_levels_in_the_gap_eV": {"HSE06": ["0.17 (×2): filled, 70% on Mo, 25% on Se, 5% on B"], "r²SCAN+rVV10 with spin–orbit coupling": ["0.09 (×2): filled", "0.19 (×2): filled"]}, "charge_correction_eV": 0.72, "nearest_atoms": ["B 0.00 0.00 0.71", "Mo 0.00 -1.93 -0.15", "Mo 1.67 0.97 -0.15", "Mo -1.68 0.97 -0.15", "Se 0.00 0.00 -1.77", "Se -3.21 0.00 1.58", "Se -1.61 2.78 1.58", "Se 1.60 -2.78 1.57", "Se 3.21 0.00 1.57", "Se 1.60 2.78 1.57", "Se -1.61 -2.78 1.57", "Mo 3.28 -1.89 -0.07", "Mo 0.00 3.79 -0.07", "Mo -3.28 -1.89 -0.07"]}], "run_times": ["r²SCAN+rVV10 single point in our DFT code (48 atoms): 16 s on 4 vCPUs (AMD EPYC).", "r²SCAN+rVV10 rough relaxations of the search, up to eight in turn, in our DFT code, 15 runs (48 atoms): 92 to 1,760 s each on 4 vCPUs (AMD EPYC, Intel Xeon).", "relaxations with a learned potential, and not DFT (48 atoms): 4 s on one shared H100.", "relaxations with the learned potential PET-MAD, and not DFT (48 atoms): 98 s on 16 vCPUs (AMD EPYC).", "r²SCAN+rVV10 single point in our DFT code, 5 runs (108 atoms): 37 to 144 s each on 16 vCPUs (AMD EPYC).", "r²SCAN+rVV10 relaxation in our DFT code, 6 runs (108 atoms): 75 to 213 s each on 16 vCPUs (AMD EPYC).", "HSE06 single point in our DFT code (108 atoms): 18 s on one H200.", "HSE06 relaxation in our DFT code, 5 runs (108 atoms): 13 to 40 s each on one H200.", "HSE06 search for a lower electronic state in our DFT code, 3 runs (108 atoms): 42 to 57 s each on one H200.", "r²SCAN+rVV10 search for a lower electronic state in our DFT code, 3 runs (108 atoms): 459 to 604 s each on 16 vCPUs (AMD EPYC, Intel Xeon).", "screened hybrid single point in our DFT code (108 atoms): 23 s on one H200.", "screened hybrid single point with a search for a lower electronic state in our DFT code, 3 runs (108 atoms): 45 to 101 s each on one H200.", "rev-vdW-DF2 single point in our DFT code (108 atoms): 30 s on 16 vCPUs (AMD EPYC).", "rev-vdW-DF2 relaxation with a search for a lower electronic state in our DFT code, 3 runs (108 atoms): 84 to 226 s each on 16 vCPUs (AMD EPYC, Intel Xeon).", "r²SCAN+rVV10 spin–orbit single point in our DFT code (108 atoms): 14 s on one H200.", "r²SCAN+rVV10 spin–orbit single point with a search for a lower electronic state in our DFT code, 2 runs (108 atoms): 21 to 23 s each on one H200.", "r²SCAN+rVV10 spin–orbit single point with a search for a lower electronic state in our DFT code (108 atoms): 45 s on one H100."]}